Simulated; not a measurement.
{"formula": "Sr3Cu2Zn2Bi4", "space_group": "P-3m1", "property": "band gap", "method": {"name": "HSE06, without phonons or spin–orbit coupling, but for the values that name the coupling", "program": "dft", "known_error": "In our tests HSE06 closed several narrow gaps, of up to 0.3 eV, and an optical one of 0.75 eV. A zero can also be false where the real crystal has a lower symmetry."}, "values": {"band_gap_eV": 0.0, "band_gap_with_spin_orbit_eV": 0.0}, "structure": {"cell": {"a": 4.611, "c": 16.618}, "sites": [["Sr", "1a", 0, 0, 0], ["Sr", "2c", 0, 0, 0.2663], ["Cu", "2d", "1/3", "2/3", 0.1355], ["Zn", "2d", "1/3", "2/3", 0.5621], ["Bi", "2d", "1/3", "2/3", 0.3909], ["Bi", "2d", "1/3", "2/3", 0.8672]], "relaxed_in": "r²SCAN+rVV10", "starting_structure": "a calculated one from the Alexandria database"}, "ground_state": {"method": "r²SCAN+rVV10", "program": "dft", "energy_above_hull_meV_per_atom": 82, "band_gap_eV": 0.0, "band_gap_with_spin_orbit_eV": 0.0, "magnetic_order": "none"}, "notes_on_the_results": {"notes": ["The valence and conduction bands overlap, by at least 0.17 eV.", "When HSE06 is made self-consistent with spin–orbit coupling, any gap is still under 0.05 eV."]}, "run_times": {"this_property": ["HSE06 single point with band energies (11 atoms, 72 k-points, bands at 2 k-points): 94 s on 16 vCPUs (Intel Xeon).", "HSE06+SOC single point with band energies (11 atoms, 72 k-points, bands at 1 k-point): 4.0 min on 32 vCPUs (Intel Xeon).", "Together these used 2.5 vCPU-hours."]}}